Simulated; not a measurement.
{"conductor": "Ru (hcp)", "boundary": "(30-35)[1-210] symmetric tilt boundary", "disorientation_deg": 85, "series": ["The resistance of grain boundaries in Ru (hcp): symmetric tilt about [1-210]", "The resistance of the (30-35)[1-210] symmetric tilt boundary in hcp conductors"], "method": "Landauer transmission at zero bias between two semi-infinite perfect crystals, from plane-wave PAW DFT in our DFT code, in r²SCAN, PBEsol and LAK (the meta-GGA of Lebeda, Aschebrock and Kümmel), all on one structure. The junction's potential comes from a slab of 194 atoms, with about 15 Å or more of each crystal, k-points that span 38 Å or more, a Gaussian smearing of 0.1 eV and no search for lower electronic states. Each crystal's potential comes from a bulk run of its own. The plane waves fade out smoothly around 450 eV in r²SCAN, 360 eV in PBEsol and 570 eV in LAK. The conductance per area, G, is averaged over the electrons' energies at 300 K, with the atoms at rest, and is summed over 409 inequivalent k-points in r²SCAN, which the program refined. With G₁ and G₂ the perfect crystals' ballistic conductances, the specific resistance is 1/G − (1/G₁ + 1/G₂)/2, a formula that takes the arriving electrons' directions to be randomised. 1 fΩ m² is 10⁻¹⁵ Ω m². In r²SCAN, PBEsol and LAK we left out the program's second self-consistent run, at 300 K and on refined k-points.", "structure_found_by": "The clean boundary is flat, ordered and at 0 K. 2,464 trials on interatomic potentials, ranked by the learned potential PET-MAD, proposed its forms. r²SCAN relaxed the best in a periodic bicrystal, whose boundaries are about 14 Å apart, and this is the lowest that ended soundly, or the simplest that ties with it. It was then set between two perfect crystals at r²SCAN's lattice, which were held at the offset of that bicrystal's grains, and r²SCAN relaxed the 26 Å between them again, in a slab with about 7 Å or more of each.", "tests": "On 15 ordered grain boundaries in 11 conductors, 25 Å of each crystal in the slab changed the resistance by at most 0.5%. Relaxing a region about 10 Å thicker around each of those boundaries changed its resistance by at most 2%. As a second code, SIESTA with TBtrans repeated 200 of our smaller ordered boundaries in PBEsol, on the same structures and by the same formula. Of those, 95 had a guest, and 183 were drawn at random. It gave no result on 2 more. Our DFT code's whole resistance differed from SIESTA's by a median 1.3%, and by at most 20%.", "lab_check": "This method missed its lab check. As a share of what measured polycrystals show for each boundary crossed, which is itself uncertain by up to twofold, the median resistance of clean coincidence boundaries was about 90% in Al, 20% in Cu and 20% in Ni. Against less certain measurements it was about 50% in Au and 80% in Mo. Aluminium's coherent twin resisted 9 times as much as in its one measurement, in each of two programs. Earlier studies by this method missed too, as real boundaries in bulk metals resisted more than the calculated ones.", "doubts": ["Some of these results are doubtful; see the notes after them."], "results": {"r²SCAN": {"specific_resistance_fOhm_m2": 0.661, "conductance_per_fOhm_m2": 0.8029, "perfect_crystal's_ballistic_conductance_per_fOhm_m2": 1.71, "percent_of_channels_reflected": 53.1, "program's_estimate_of_the_k_sum's_error_in_the_conductance_percent": 0.9}, "PBEsol": {"specific_resistance_fOhm_m2": 0.668, "conductance_per_fOhm_m2": 0.7964, "perfect_crystal's_ballistic_conductance_per_fOhm_m2": 1.7, "percent_of_channels_reflected": 53.2, "program's_estimate_of_the_k_sum's_error_in_the_conductance_percent": 0.8}, "LAK": {"specific_resistance_fOhm_m2": 0.661, "conductance_per_fOhm_m2": 0.8041, "perfect_crystal's_ballistic_conductance_per_fOhm_m2": 1.72, "percent_of_channels_reflected": 53.2, "program's_estimate_of_the_k_sum's_error_in_the_conductance_percent": 0.9}}, "range_across_methods_as_percent_of_their_mean": 1.0, "resistivity_that_one_such_boundary_across_a_line_every_10_nm_would_add_uOhm_cm": {"r²SCAN": 6.61, "PBEsol": 6.68, "LAK": 6.61}, "copper_calculated_likewise": {"boundary": "Σ5 (210)[001] symmetric tilt boundary", "specific_resistance_fOhm_m2": {"r²SCAN": 0.142, "PBEsol": 0.14, "LAK": 0.146}, "this_boundary's_over_that": {"r²SCAN": 4.7, "PBEsol": 4.8, "LAK": 4.5}}, "the_boundary": {"about": "In r²SCAN, for the clean boundary in the periodic bicrystal. A bond joins atoms within 3.24 Å. An atom is disturbed if its neighbours lie, as a root mean square, over a tenth of the shortest bond from their places in either grain.", "lattice_constants_A": [2.704, 2.704, 4.262], "energy_J_m2": 1.743, "excess_volume_A3_per_A2": 0.18, "repeat's_area_A2": 46.9, "the_boundary's_plane_is": "no mirror or glide plane", "disturbed_atoms_per_nm2": 29.9, "net_bonds_missing_per_nm2": 6.4, "shortest_distances_A": {"bicrystal": {"Ru–Ru": 2.37}, "bulk": {"Ru–Ru": 2.64}}}, "its_electrons": {"method": "r²SCAN", "percent_reflected_at_0.15_eV_below_the_Fermi_level_at_it_and_0.15_eV_above": [53, 53, 53], "least_and_most_Bader_charge_e": {"between_the_crystals": {"Ru": [-0.03, 0.04]}, "in_the_lower_crystal": {"Ru": 0.0}}}, "structure": {"repeat_in_the_plane_A": [[2.7041, 0.0, 0.0], [-1.3521, 17.3381, 0.0]], "lower_crystal": {"fills_the_heights_below_A": 0.967, "vectors_A": [[-2.7041, 0.0, 0.0], [1.3521, -17.3381, 0.0], [0.0, 6.3065, 0.5757]], "atoms_A": [["Ru", 1.352, 4.797, 6.868], ["Ru", 2.704, 3.752, 8.883]]}, "atoms_between_A": [["Ru", 1.352, 11.082, 1.113], ["Ru", 1.352, 8.457, 1.4], ["Ru", 0.0, 0.055, 1.681], ["Ru", 1.352, 14.775, 1.964], ["Ru", 0.0, 6.359, 2.262], ["Ru", 0.0, 3.742, 2.541], ["Ru", 0.0, 12.667, 2.839], ["Ru", 0.0, 10.038, 3.134], ["Ru", 1.352, 1.639, 3.403], ["Ru", 0.0, 16.347, 3.697], ["Ru", 1.352, 7.939, 3.989], ["Ru", 1.352, 5.313, 4.28], ["Ru", 1.352, 14.253, 4.551], ["Ru", 1.352, 11.617, 4.85], ["Ru", 0.0, 3.211, 5.132], ["Ru", 0.0, 0.603, 5.413], ["Ru", 0.0, 9.508, 5.731], ["Ru", 0.0, 6.877, 6.006], ["Ru", 0.0, 15.852, 6.276], ["Ru", 0.0, 13.219, 6.567], ["Ru", 1.352, 4.791, 6.866], ["Ru", 1.352, 2.176, 7.143], ["Ru", 1.352, 11.11, 7.43], ["Ru", 1.352, 8.473, 7.754], ["Ru", 0.0, 0.113, 8.012], ["Ru", 1.352, 14.809, 8.279], ["Ru", 0.0, 6.377, 8.597], ["Ru", 0.0, 3.715, 8.889], ["Ru", 0.0, 12.689, 9.14], ["Ru", 0.0, 9.994, 9.412], ["Ru", 1.352, 1.693, 9.795], ["Ru", 0.0, 16.435, 10.0], ["Ru", 1.352, 5.219, 10.504], ["Ru", 1.352, 7.815, 10.51], ["Ru", 1.352, 14.39, 10.832], ["Ru", 1.352, 11.734, 11.151], ["Ru", 0.0, 0.626, 11.764], ["Ru", 0.0, 3.25, 11.855], ["Ru", 0.0, 9.625, 11.868], ["Ru", 0.0, 6.021, 12.504], ["Ru", 0.0, 15.908, 12.638], ["Ru", 0.0, 13.289, 12.695], ["Ru", 1.352, 8.025, 13.402], ["Ru", 1.352, 1.727, 13.718], ["Ru", 1.352, 10.681, 13.823], ["Ru", 1.352, 4.283, 14.037], ["Ru", 1.352, 14.929, 14.647], ["Ru", 0.0, 12.653, 14.968], ["Ru", 0.0, 6.332, 15.087], ["Ru", 0.0, 8.968, 15.436], ["Ru", 0.0, 0.044, 15.482], ["Ru", 0.0, 2.673, 15.824], ["Ru", 1.352, 10.982, 16.449], ["Ru", 1.352, 4.71, 16.72], ["Ru", 1.352, 13.597, 16.867], ["Ru", 0.0, 15.776, 17.157], ["Ru", 1.352, 7.319, 17.134], ["Ru", 1.352, 1.021, 17.51], ["Ru", 0.0, 9.371, 18.079], ["Ru", 0.0, 3.096, 18.459], ["Ru", 0.0, 12.008, 18.443], ["Ru", 0.0, 5.717, 18.81], ["Ru", 1.352, 16.747, 19.297], ["Ru", 1.352, 14.146, 19.28], ["Ru", 1.352, 7.789, 19.747], ["Ru", 1.352, 10.413, 20.097], ["Ru", 1.352, 1.495, 20.172], ["Ru", 1.352, 4.113, 20.515], ["Ru", 0.0, 12.557, 20.949], ["Ru", 0.0, 15.215, 21.185], ["Ru", 0.0, 6.203, 21.436], ["Ru", 0.0, 8.831, 21.767], ["Ru", 1.352, 17.3, 21.967], ["Ru", 0.0, 2.552, 22.246], ["Ru", 1.352, 10.945, 22.65], ["Ru", 1.352, 13.609, 22.925], ["Ru", 1.352, 4.629, 23.143], ["Ru", 1.352, 7.246, 23.468], ["Ru", 0.0, 15.714, 23.749], ["Ru", 1.352, 0.981, 24.006], ["Ru", 0.0, 9.36, 24.339], ["Ru", 0.0, 12.012, 24.632], ["Ru", 0.0, 3.063, 24.873], ["Ru", 0.0, 5.682, 25.179], ["Ru", 1.352, 14.127, 25.486], ["Ru", 1.352, 16.743, 25.76], ["Ru", 1.352, 7.789, 26.057], ["Ru", 1.352, 10.419, 26.345], ["Ru", 1.352, 1.492, 26.613], ["Ru", 1.352, 4.109, 26.904]], "upper_crystal": {"fills_the_heights_above_A": 27.056, "vectors_A": [[2.7041, 0.0, 0.0], [-1.3521, 17.3381, 0.0], [0.0, -6.3065, 0.5757]], "atoms_A": [["Ru", 0.0, 12.541, 20.867], ["Ru", -1.352, 13.586, 22.882]]}}, "notes_on_the_results": {"doubts": ["In the transmission's longer slab r²SCAN leaves a force of 0.12 eV/Å on a relaxed atom."]}, "run_times": ["r²SCAN relaxation between two leads, in our DFT code (138 atoms): 20 s on one H200.", "r²SCAN transmission in our DFT code (194 atoms): 6,020 s on 32 vCPUs (Intel Xeon).", "PBEsol transmission in our DFT code (194 atoms): 8,983 s on 32 vCPUs (Intel Xeon).", "LAK transmission in our DFT code (194 atoms): 7,379 s on 32 vCPUs (Intel Xeon)."]}